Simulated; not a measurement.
{"formula": "Zr3Mn2Si3", "space_group": "Cmcm", "property": "electric field gradients and quadrupole couplings", "method": {"name": "r²SCAN", "program": "dft", "known_error": "In our tests on 74 crystals, none a known magnet or with a U, 83 quadrupole couplings lay typically 10% from the measured ones, but small ones can be far off, and in four salts with nearly degenerate d orbitals Fe's Mössbauer splittings were mostly 1.6 to 3 times too large."}, "notes": ["The gradients are for atoms at rest. Vzz is the tensor's principal value of largest size. A coupling is the size of eQVzz/h, for the isotope's tabulated quadrupole moment Q (Stone, IAEA, INDC(NDS)-0833, 2021). A site's number counts its element's sites in the structure's order.", "The gradients are those of the magnetic state, whose order, uneven filling of the orbitals or slight distortion can give a site a gradient or an asymmetry that the structure's symmetry forbids. Where it makes a site's atoms differ, the largest is given. An NQR line leaves out the hyperfine field of that order, which would split it.", "The remaining notes are on the crystal's structure and ground state.", "r²SCAN can give a metal moments that are too large, or that the real one lacks, and can choose the wrong order."], "caution": "Some of these results are doubtful; see the notes after them.", "structure": {"cell": {"a": 3.857, "b": 10.567, "c": 13.079}, "sites": [["Zr", "4c", 0, 0.1375, 0.25], ["Zr", "8f", 0, 0.4295, 0.1149], ["Mn", "8f", 0, 0.2786, 0.5813], ["Si", "4c", 0, 0.8374, 0.25], ["Si", "8f", 0, 0.1005, 0.041]], "relaxed_in": "r²SCAN", "starting_structure": "a guess, made by putting other elements into another crystal's structure, and relaxing or resizing it with learned potentials"}, "values": {"sites": {"Zr1": {"Vzz_1e21_V_per_m2": -5.11, "asymmetry": 0.75, "isotope": "91Zr", "quadrupole_coupling_size_MHz": 21.7, "highest_NQR_line_MHz": 5.99}, "Zr2": {"Vzz_1e21_V_per_m2": 2.97, "asymmetry": 0.16, "isotope": "91Zr", "quadrupole_coupling_size_MHz": 12.6, "highest_NQR_line_MHz": 3.77}, "Mn": {"Vzz_1e21_V_per_m2": -1.5, "asymmetry": 0.49, "Vzz_axis": "at 63° to its shortest bond (to Si)", "isotope": "55Mn", "quadrupole_coupling_size_MHz": 12.0, "highest_NQR_line_MHz": 3.45}, "Si1": {"Vzz_1e21_V_per_m2": 1.43, "asymmetry": 0.38}, "Si2": {"Vzz_1e21_V_per_m2": 2.2, "asymmetry": 0.55}}}, "ground_state": {"method": "r²SCAN", "program": "dft", "energy_above_hull_meV_per_atom": 44, "magnetic_order": "antiferromagnetic"}, "notes_on_the_results": {"notes": ["By Löwdin's projections, Mn's d orbitals hold 5.76 electrons, and dxy + dx²−y² − (dxz + dyz)/2 − dz² is −0.06, with z along the axis of Vzz. These counts move charge from anions to cations, so they compare only between sites with like neighbours, and to about 0.03 electron. A positive imbalance makes Vzz more positive, but uneven p orbitals, which aren't counted, often outweigh it.", "At Zr1, Zr2, Si1 and Si2, a coarser mesh of k-points may change the gradient by up to a quarter, or by 0.04 × 10²¹ V/m² where it is small."]}, "run_times": {"this_property": ["r²SCAN single point with electric field gradients, 2 runs (32 atoms, spin-polarised): 61 s (96 k-points) and 1.9 min (198 k-points) on 16 vCPUs (AMD EPYC).", "r²SCAN single point (32 atoms, 192 k-points, spin-polarised): 2.2 min on 16 vCPUs (AMD EPYC).", "Together these used 82 vCPU-minutes."]}}